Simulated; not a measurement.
{"formula": "Ni3Cu2", "space_group": "R-3m", "property": "electric field gradients and quadrupole couplings", "method": {"name": "r²SCAN", "program": "our DFT code", "known_error": "In our tests on 74 crystals, none a known magnet or with a U, 83 quadrupole couplings lay typically 10% from the measured ones, but small ones can be far off, and in four salts with nearly degenerate d orbitals Fe's Mössbauer splittings were mostly 1.6 to 3 times too large."}, "notes": ["The gradients are for atoms at rest. Vzz is the tensor's principal value of largest size. A coupling is the size of eQVzz/h, for the isotope's tabulated quadrupole moment Q (Stone, IAEA, INDC(NDS)-0833, 2021). A site's number counts its element's sites in the structure's order.", "The gradients are those of the magnetic state, whose order, uneven filling of the orbitals or slight distortion can give a site a gradient or an asymmetry that the structure's symmetry forbids. Where it makes a site's atoms differ, the largest is given. An NQR line leaves out the hyperfine field of that order, which would split it.", "The remaining notes are on the crystal's structure and ground state.", "r²SCAN can give a metal moments that are too large, or that the real one lacks, and can choose the wrong order."], "caution": "Some of these results are doubtful; see the notes after them.", "structure": {"cell": {"a": 2.483, "c": 30.483}, "sites": [["Ni", "3a", 0, 0, 0], ["Ni", "6c", 0, 0, 0.3984], ["Cu", "6c", 0, 0, 0.2009]], "relaxed_in": "r²SCAN", "starting_structure": "a calculated one from the Alexandria database"}, "values": {"sites": {"Ni1": {"Vzz_1e21_V_per_m2": 0.7, "asymmetry": 0.0, "isotope": "61Ni", "quadrupole_coupling_size_MHz": 2.74, "highest_NQR_line_MHz": 1.37}, "Ni2": {"Vzz_1e21_V_per_m2": -2.72, "asymmetry": 0.0, "isotope": "61Ni", "quadrupole_coupling_size_MHz": 10.7, "highest_NQR_line_MHz": 5.33}, "Cu": {"Vzz_1e21_V_per_m2": -0.17, "asymmetry": 0.0, "Vzz_axis": "along c", "isotope": "63Cu", "quadrupole_coupling_size_MHz": 0.886, "highest_NQR_line_MHz": 0.443}}}, "ground_state": {"method": "r²SCAN", "program": "our DFT code", "energy_above_hull_meV_per_atom": 20, "magnetic_order": "antiferromagnetic", "kind_of_order_is_decided_in_this_method": false}, "notes_on_the_results": {"notes": ["At Cu, a coarser mesh of k-points changes the gradient by 5%.", "By Löwdin's projections, Cu's d orbitals hold 9.79 electrons, and dxy + dx²−y² − (dxz + dyz)/2 − dz² is +0.01, with z along the axis of Vzz. These counts move charge from anions to cations, so they compare only between sites with like neighbours, and to about 0.03 electron. A positive imbalance makes Vzz more positive, but uneven p orbitals, which aren't counted, often outweigh it.", "The gradient at Ni1 and Ni2 is less sure than the known error says. In our repeats of gradients over 0.3 × 10²¹ V/m² that passed our other checks, our DFT code's and VASP's sizes differed by over a quarter at 17 of 48 sites of Ni and 12 of 44 of Ir, against 4% of all others.", "At Ni1 and Ni2, a coarser mesh of k-points may change the gradient by up to a quarter, or by 0.04 × 10²¹ V/m² where it is small.", "The remaining notes are on the crystal's structure and ground state.", "The magnetic order is undecided, since the lowest states are too close to rank with confidence."]}, "run_times": {"this_property": ["Our DFT code, r²SCAN single point with electric field gradients, 2 runs (10 atoms, spin-polarised): 98 s (2,312 k-points) and 2.3 min (4,563 k-points) on 16 vCPUs (AMD EPYC).", "Our DFT code, r²SCAN single point (10 atoms, 800 k-points, spin-polarised): 36 s on 16 vCPUs (AMD EPYC).", "Together these used 72 vCPU-minutes."]}}